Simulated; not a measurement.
{"formula": "Sr3GeO5", "space_group": "P4/ncc", "property": "point defect", "of": {"defect": "C on O's site", "site": ["O", "16g", 0.0755, 0.663, 0.4023]}, "method": {"name": "r²SCAN supercell at one k-point, searched from several starting structures in PBEsol, relaxed in VASP, given its energies by single points in our DFT code, corrected for its size, and set against HSE06's band edges", "program": "VASP 6.6.1 for the supercells' structures, with our DFT code for their energies, our DFT code for the band edges and the permittivity, and pydefect 0.10.1 for the correction", "known_error": "Twenty-four acceptors' levels were 0.26 eV from measured ones on average, and mostly too deep; formation energies were 0.5 eV off for Schottky and Frenkel pairs, nearly all in halides, and a like calculation of neutral oxygen vacancies was 0.8 eV off. All those tests but the oxygen vacancies' had VASP's energies for the supercells, and not our DFT code's. The cells weren't relaxed again in our DFT code, which would usually change the energies only slightly. A capture's relaxation and emission peak are more sensitive to that."}, "notes": ["The remaining notes are on the crystal's structure and ground state.", "The gap in r²SCAN is typically 20 to 30% too narrow, by our tests."], "caution": "Some of these results are doubtful; see the notes after them.", "values": {"host_band_gap_eV": 4.62, "stable_charges": null, "transition_levels": [{"charges": "+4/+2", "above_valence_band_eV": 1.82, "below_conduction_band_eV": 2.8}, {"charges": "+2/+1", "above_valence_band_eV": 1.99, "below_conduction_band_eV": 2.64}, {"charges": "+1/0", "above_valence_band_eV": null, "below_conduction_band_eV": null}, {"charges": "0/-1", "above_valence_band_eV": null, "below_conduction_band_eV": null}, {"charges": "-1/-2", "above_valence_band_eV": 3.35, "below_conduction_band_eV": 1.27}], "formation_energy_with_fermi_level_at_valence_band_top_eV": {"+4": -4.43, "+3": -2.24, "+2": null, "+1": null, "0": null, "-1": 6.8, "-2": 10.15}, "formation_energy_with_fermi_level_in_mid_gap_eV": 3.5, "growth_for_these_energies": {"favours_the_defect": "most", "chemical_potentials_from_elements_at_0_K_eV": {"C": 0.0, "O": -3.66}, "in_equilibrium_with": ["the phases into which the crystal would decompose, in its place", "elemental C", "elemental Ge", "solid SrO from the Materials Project", "solid Sr₂GeO₄ from the Materials Project"]}, "unpaired_electrons": {"+4": 0, "+2": null, "+1": null, "0": 0, "-1": 1, "-2": 0}}, "structure": {"origin_choice": 2, "cell": {"a": 7.074, "c": 11.116}, "sites": [["Sr", "4c", 0.25, 0.25, 0.0114], ["Sr", "8f", 0.0558, 0.9442, 0.25], ["Ge", "4b", 0.75, 0.25, 0], ["O", "4c", 0.25, 0.25, 0.2921], ["O", "16g", 0.0755, 0.663, 0.4023]], "relaxed_in": "r²SCAN", "starting_structure": "a calculated one from the Alexandria database"}, "ground_state": {"method": "r²SCAN", "program": "our DFT code", "energy_above_hull_meV_per_atom": 6, "magnetic_order": "none"}, "notes_on_the_results": {"notes": ["Charges from +4 to −2 were calculated, in a supercell of 72 atoms whose images lie 10.0 Å apart. There, at one mean-value k-point, away from Γ, VASP relaxed 26 defect structures with PBEsol, and then, with r²SCAN, the best at each charge that the defect held. A relaxation stops, often at its first step in the second functional, once it is predicted to gain under 4 meV more in the first or 8 meV in the second, and that gain is counted. One that runs out of steps may have up to 50 meV left. The size correction (after Kumagai and Oba) uses a static permittivity of 11.0 to 14.0 by axis. Of two sites it is on the one that is lowest at a charge of −2, by 2.88 eV in PBEsol. Its other charges were started only there, and on another site its levels may differ.", "Aligned by the mean electrostatic potential, HSE06's valence-band top lies 0.75 eV below r²SCAN's, and its conduction-band bottom 0.21 eV above r²SCAN's, whose gap is 3.67 eV with the supercell's settings. Unless it is said below, a deep level stays put while those edges move, so its depth changes by that edge's shift.", "The formation energies and levels are from single points in our DFT code with r²SCAN, at the same k-point, on the structures that VASP relaxed: the perfect cell's and the defect's at charges of +4, +3, +2, +1, 0, −1 and −2. The elements' energies are our DFT code's too, as the chemical potentials are. The structures, the spins, the orbitals that decide which states count and the relaxation that follows a capture are VASP's. So are r²SCAN's own gap and band edges above, and the energy by which the perfect crystal traps a carrier, which therefore compares only roughly with the energies here.", "The level (+4/+2) takes more than one electron at once (negative U), and there the charge +3 lies 0.37 eV higher.", "At a charge of −2, it has 1 Ge at 1.82 Å and 3 Sr at 2.44 to 2.76 Å, where O had 1 Ge at 1.76 Å and 3 Sr at 2.47 to 2.62 Å, and lies 0.3 Å off the site. At a charge of −1, with one unpaired electron and 72% of the atoms' spin on one C, it has 1 Ge at 1.86 Å and 3 Sr at 2.52 to 2.78 Å, where O had 1 Ge at 1.76 Å and 3 Sr at 2.47 to 2.62 Å, and lies 0.3 Å off the site. At a charge of +1, with one unpaired electron and 81% of the atoms' spin on one C and one O, it has 1 O at 1.38 Å, 1 Ge at 1.95 Å and 1 Sr at 2.52 Å, where O had 1 Ge at 1.76 Å and 3 Sr at 2.47 to 2.62 Å (of which 2 Sr are now 2.81 to 2.87 Å away), and lies 0.4 Å off the site, and one O atom has moved 1.7 Å towards the defect's site. At a charge of +2, it has 1 O at 1.27 Å and 1 Sr at 2.59 Å, where O had 1 Ge at 1.76 Å and 3 Sr at 2.47 to 2.62 Å (of which 2 Sr are now 2.84 to 3.08 Å away and 1 Ge is now 2.04 Å away), and lies 0.5 Å off the site, and one O atom has moved 1.7 Å towards the defect's site. At a charge of +4, it has 2 O at 1.28 Å, where O had 1 Ge at 1.76 Å and 3 Sr at 2.47 to 2.62 Å (of which 3 Sr are now 2.88 to 3.83 Å away and 1 Ge is now 1.96 Å away), and lies 1.0 Å off the site, and one O atom has moved 2.1 Å towards the defect's site.", "These energies put the crystal 6 meV per atom above its competing phases of other formulas, which is within the functional's error, so it is taken as level with them, which narrows the chemical potentials' range or fixes them.", "The closed shell at a charge of 0 came out unstable beside a stable open one, from whose structure it wasn't started. So a lower form or spin of it may have been missed, and its energy and levels aren't settled.", "These numbers aren't settled, and are only for information. With the Fermi level at the valence-band top, the formation energy came out at 4.60 eV at a charge of 0.", "O₂ is taken as no richer than at 1000 K and 1 bar, and all else is at 0 K. With the Fermi level near enough to the valence-band top its energy is below zero, so it would form until it had pushed the Fermi level back.", "The size correction reaches 2.0 eV, so the energy at a charge of +4 is less sure. Its structure at a charge of 0 isn't described here, and may differ by bonds that are broken or made. No charge more positive than +4 was calculated, though it may reach one, so a level may be missing, and the formation energy too high. Only the nearest neighbours are listed, so longer bonds may be left out. HSE06 often makes so wide a gap too narrow, by a few tenths of an eV or, in the widest, by over 2 eV, so levels may lie further from one edge or both than is given, and one just inside the true gap may be missed. The edges' error also passes into the formation energies of charged states, and of those with a shallow or localised carrier.", "With two or more holes, this defect may have a lower structure than the search found, since the atoms around it can then bond or move in more ways than were tried. So the values that this is likeliest to change aren't given, and the others are for the structures that were found."]}, "run_times": {"this_property": ["Our DFT code, r²SCAN single point (36 atoms, 16 k-points): 12 s on 4 vCPUs (Intel Xeon).", "Our DFT code, HSE06 single point with band energies (36 atoms, 18 k-points, bands at 1 k-point): 2.5 min on 16 vCPUs (Intel Xeon).", "Our DFT code, r²SCAN single point with band energies (36 atoms, 32 k-points, bands at 4 k-points): 21 s on 4 vCPUs (Intel Xeon).", "Our DFT code, r²SCAN DFPT Γ-point phonons, permittivity and Born charges with their ground state (36 atoms, 16 k-points, further k-points of its own for the field's response): 1.8 min on 16 vCPUs (AMD EPYC).", "pydefect, finite-size charge corrections, 28 runs: 2 to 3 s each on 4 vCPUs, summing to 69 s.", "Our DFT code, r²SCAN single point, 8 runs (72 atoms, 1 k-point): from 18 s (charged cell) to 45 s (spin-polarised, charged cell) on 4 vCPUs (Intel Xeon), summing to 4.0 min.", "Its runs, timed or not, include those on the perfect crystal, and any on an element, but not those behind its hull of competing phases."]}}